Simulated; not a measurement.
{"formula": "Y2FeCrO6", "space_group": "P2_1/c", "property": "dielectric response", "method": {"name": "r²SCAN+U (U = 2.5 eV on Fe and 1 eV on Cr) finite displacements for the vibrations and the Born charges, by forces and Berry phases, and HSE06 perturbation theory for the electronic permittivity, at 0 K, in its magnetic order", "program": "dft", "known_error": "In our tests of this method on magnetic insulators in which HSE06 gave a value, most of them with a U, the electronic permittivity was typically 5% from the measured one (12 crystals, whose mean errors reached 10%), and the static one typically 7% (15, many measured at room temperature, whose mean errors reached 21%)."}, "notes": ["Perturbation theory here doesn't take r²SCAN with spin, so the electronic permittivity is HSE06's, on the same structure.", "The indices and the reflectance, at normal incidence, hold well below the gap and above the vibrations, and the polarisability is by Clausius and Mossotti's relation. A single permittivity is a mean over directions, and the single index and the reflectance follow from the mean electronic permittivity. The principal indices are listed lowest first, and the birefringence is their spread.", "Tensors have x along a and y in the plane of a and b, and a Born tensor is that of the atom at its site's listed position, with a row for each direction of the field. An element's sites are numbered in the structure's order.", "The listed frequencies are harmonic, at Γ and transverse, with each degenerate set given once. Stability away from Γ wasn't calculated.", "The remaining notes are on the crystal's structure and ground state.", "In our tests on oxides, the gap in r²SCAN with a U missed measured ones by 0.5 eV on average, and was about as often too wide as too narrow.", "r²SCAN+U can choose the wrong magnetic order, or give one to a crystal that really has none."], "structure": {"cell": {"a": 5.266, "b": 5.569, "c": 9.229, "beta": 124.71}, "sites": [["Y", "4e", 0.2683, 0.0682, 0.7498], ["Fe", "2a", 0, 0, 0], ["Cr", "2d", 0.5, 0, 0.5], ["O", "4e", 0.1419, 0.0392, 0.2523], ["O", "4e", 0.2513, 0.6948, 0.0563], ["O", "4e", 0.3671, 0.1991, 0.057]], "relaxed_in": "r²SCAN+U (U = 2.5 eV on Fe and 1 eV on Cr)", "starting_structure": "a calculated one from the Materials Project"}, "values": {"static_permittivity": 20.0, "electronic_permittivity": 4.81, "ionic_permittivity": 15.1, "refractive_index": 2.19, "principal_refractive_indices": [2.169, 2.193, 2.216], "birefringence": 0.047, "reflectance_below_the_gap": 0.14, "electronic_polarisability_Å3_per_formula_unit": 14.9, "static_permittivity_tensor": [[20.4, 0, 0.5], [0, 18.4, 0], [0.5, 0, 21.0]], "electronic_permittivity_tensor": [[4.81, 0, 0.01], [0, 4.91, 0], [0.01, 0, 4.7]], "born_charges_e": [{"site": "Y", "mean": 3.86, "tensor": [[3.99, -0.23, 0], [-0.17, 3.95, 0.02], [-0.02, 0, 3.64]]}, {"site": "Fe", "mean": 4.13, "tensor": [[4.06, -0.34, 0.38], [0.13, 4.26, 0.1], [-0.23, 0.18, 4.06]]}, {"site": "Cr", "mean": 3.16, "tensor": [[3.07, -0.22, -0.16], [-0.01, 3.24, -0.11], [0.12, -0.14, 3.16]]}, {"site": "O1", "mean": -2.51, "tensor": [[-2.36, -0.3, -0.06], [-0.38, -1.99, 0.04], [-0.01, -0.02, -3.19]]}, {"site": "O2", "mean": -2.5, "tensor": [[-2.62, 0.59, -0.11], [0.54, -2.84, 0.18], [0.01, 0.15, -2.03]]}, {"site": "O3", "mean": -2.49, "tensor": [[-2.58, -0.52, 0.06], [-0.56, -2.87, 0.15], [0.08, 0.19, -2.03]]}], "infrared_active_frequencies_cm-1": [104, 135, 148, 174, 182, 194, 202, 222, 230, 265, 270, 279, 287, 311, 318, 320, 339, 360, 363, 383, 396, 399, 413, 437, 460, 496, 502, 520, 530, 538, 541, 560, 564], "permittivity_that_each_adds": [0.05, 0.08, 0.21, 2.29, 0.02, 0.66, 1.78, 0.0, 0.83, 0.53, 0.09, 1.7, 1.13, 1.08, 0.15, 0.1, 0.02, 0.08, 0.06, 0.77, 0.25, 0.27, 1.01, 0.88, 0.35, 0.05, 0.01, 0.02, 0.18, 0.01, 0.3, 0.14, 0.03], "other_optical_frequencies_cm-1": [146, 150, 164, 178, 179, 216, 262, 276, 313, 322, 340, 356, 398, 424, 454, 471, 475, 508, 509, 522, 543, 641, 651, 673], "highest_polar_longitudinal_frequency_cm-1": 697}, "ground_state": {"method": "r²SCAN+U", "program": "dft", "energy_above_hull_meV_per_atom": 6, "magnetic_order": "ferrimagnetic"}, "notes_on_the_results": {"notes": ["Of the 15.1 that the ions add to the mean permittivity, 2.29 comes from the vibration at 174 cm⁻¹ (kinetic energy 52% O, 20% Y, 15% Fe and 13% Cr), 1.78 from that at 202 cm⁻¹ (45% Y, 29% O, 14% Fe and 12% Cr) and 1.70 from that at 279 cm⁻¹ (64% Fe and 28% O). The lowest vibration that adds 0.1 or more is at 148 cm⁻¹ (63% Y and 26% Fe), and adds 0.21. The polar vibrations' mean frequency, weighted by what each adds and taken over inverse squares, is 246 cm⁻¹.", "The lowest optical vibration's kinetic energy is 67% Y and 19% O, and the highest one's 100% O.", "The structure's symmetry forbids piezoelectricity.", "For comparison, the crystal was relaxed again and calculated wholly in PBEsol, with a U of 2.8 eV on Cr and 3.5 eV on Fe. Its volume there is 1.3% smaller. Its gap on the k-mesh is then 1.54 eV. That gives a mean electronic permittivity of 6.07 and a static one of 22.1, with the lowest vibration at 98 cm⁻¹. That relaxation, and any run in PBEsol with phonons or Berry phases, count in this record's times, but not in its values."]}, "run_times": {"this_property": ["r²SCAN+U finite-difference Γ-point phonons with their ground state (20 atoms, 72 k-points, spin-polarised): 7.8 min on 16 vCPUs (Intel Xeon).", "r²SCAN+U single point with Berry-phase polarisation, 31 runs (20 atoms, 144 k-points, spin-polarised): 26 to 79 s each on 16 vCPUs, summing to 26 min.", "HSE06 single point (20 atoms, 24 k-points, spin-polarised): 33 s on 16 vCPUs (Intel Xeon).", "HSE06 DFPT permittivity and Born charges with their ground state (20 atoms, 24 k-points, further k-points of its own for the field's response, spin-polarised): 5.6 min on 32 vCPUs (Intel Xeon).", "PBEsol+U single point (20 atoms, 48 k-points, spin-polarised): 24 s on 4 vCPUs (Intel Xeon).", "PBEsol+U single point (20 atoms, 200 k-points, spin-polarised): 18 s on 16 vCPUs (Intel Xeon).", "PBEsol+U relaxation (20 atoms, 48 k-points, spin-polarised, 5 steps): 16 s on 16 vCPUs (Intel Xeon).", "PBEsol+U single point with band energies, 3 runs (20 atoms, 200 k-points, spin-polarised): from 11 s (bands at 22 k-points) to 36 s (bands at 114 k-points) on 16 vCPUs, summing to 70 s.", "PBEsol+U DFPT Γ-point phonons, permittivity and Born charges with their ground state (20 atoms, 72 k-points, further k-points of its own for the field's response, spin-polarised): 2.9 min on 16 vCPUs (Intel Xeon).", "Together these used 13 vCPU-hours."]}}